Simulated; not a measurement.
{"formula": "SrPt6Ga4", "space_group": "P-6m2", "property": "relaxed structure and formation energy", "method": {"name": "r²SCAN", "program": "our DFT code", "known_error": "On alloys and other crystals with few anions or none in our tests, it missed measured formation enthalpies by 0.05 eV per atom and volumes by 1.5% on average. Its competing phases and elements may have used any of our builds. Put on one zero, their energies agreed within 0.13 meV per atom in nine of ten, but about one magnetic run in fifty ended in another state."}, "notes": ["A learned potential took the relaxation's first steps, and DFT finished it. No distortion of lower symmetry was looked for, except any that an order of spins or orbitals brings, so the crystal may be unstable against one.", "The values with spin–orbit coupling rest on a further run, with no atom moved. All the others leave it out. In our tests on six compounds, our DFT code and VASP differed by 0.01 eV per atom on average in the coupling's effect on the formation energy.", "The hull is built from a list of measured and predicted phases of these elements, in the same method. Most of those were relaxed by a learned potential and then loosely by DFT, which in a few left the potential's cell as it was.", "In our tests the cohesive energies of 22 transition metals missed by 0.4 eV per atom on average, and a compound carries its elements' errors in proportion.", "The states at the Fermi level are averaged over about 0.1 eV.", "A label such as Pt1 counts that element's sites, in the structure's order.", "The formation energy is relative to fcc Sr (ferromagnetic in r²SCAN, unlike the real metal; the moments lower that metal by about 8 meV per Sr atom), fcc Pt and α-Ga.", "Our list of phases has no other structure of this formula, so none was compared."], "structure": {"cell": {"a": 7.321, "c": 3.965}, "sites": [["Sr", "1a", 0, 0, 0], ["Pt", "3j", 0.5331, 0.4669, 0], ["Pt", "3k", 0.2001, 0.7999, 0.5], ["Ga", "1c", "1/3", "2/3", 0], ["Ga", "3k", 0.8015, 0.1985, 0.5]], "relaxed_in": "r²SCAN", "before_relaxation": {"source": "a calculated one from the Alexandria database", "space_group": "P-6m2", "cell": {"a": 7.404, "c": 3.985}, "sites": [["Sr", "1a", 0, 0, 0], ["Pt", "3j", 0.5332, 0.4668, 0], ["Pt", "3k", 0.1999, 0.8001, 0.5], ["Ga", "1c", "1/3", "2/3", 0], ["Ga", "3k", 0.8018, 0.1982, 0.5]]}}, "values": {"formation_energy_eV_per_atom": -0.797, "energy_above_hull_meV_per_atom": 7, "cohesive_energy_eV_per_atom": 5.09, "band_gap_eV": 0.0, "states_at_fermi_level_per_eV_per_atom": 0.35, "unenhanced_sommerfeld_coefficient_mJ_per_K2_per_mol_of_atoms": 0.83, "density_g_per_cm3": 13.87, "volume_Å3_per_atom": 16.73, "magnetic_order": "none", "formation_energy_with_spin_orbit_eV_per_atom": -0.758, "band_gap_with_spin_orbit_eV": 0.0, "states_at_fermi_level_with_spin_orbit_per_eV_per_atom": 0.35, "dimensions_of_bonding": 3, "is_polar": false, "nearest_neighbours_Å": {"Pt–Ga": 2.53, "Sr–Ga": 3.2}, "neighbours": {"Sr": "6 Ga at 3.20 Å and 12 Pt (6 at 3.22 and 6 at 3.68 Å)", "Pt1": "5 Ga (1 at 2.53 and 4 at 2.61 Å), 6 Pt (2 at 2.93 and 4 at 2.99 Å) and 2 Sr at 3.68 Å", "Pt2": "4 Ga (2 at 2.53 and 2 at 2.61 Å), 6 Pt (2 at 2.93 and 4 at 2.99 Å) and 2 Sr at 3.22 Å [distorted cuboctahedron]", "Ga1": "9 Pt (3 at 2.53 and 6 at 2.61 Å) [tricapped trigonal prism]", "Ga2": "6 Pt (2 at 2.53 and 4 at 2.61 Å), 2 Ga at 2.96 Å and 2 Sr at 3.20 Å"}, "shortest_distances_of_other_pairs_Å": {"Sr–Sr": 3.97}, "lowest_mixture_of_other_formulas": [{"formula": "SrPt3Ga2", "space_group": "P6/mmm", "share_of_atoms": 0.545, "formation_energy_eV_per_atom": -0.947, "structure_is_by_analogy": true}, {"formula": "Pt3Ga2", "space_group": "P6_3/mmc", "share_of_atoms": 0.455, "formation_energy_eV_per_atom": -0.632, "structure_is_by_analogy": true}], "energy_above_that_mixture_meV_per_atom": 7}, "notes_on_the_results": {"notes": ["The relaxed crystal is itself among the listed phases, one from Alexandria.", "No lower state came from starting with parallel spins."]}, "run_times": {"relaxation_and_ground_state": ["The learned potential PET-MAD, first guess at the structure, which DFT may not use (11 atoms): 9 s on 4 vCPUs (Intel Xeon).", "Our DFT code, r²SCAN single point, 5 runs (11 atoms): from 12 s (225 k-points, light settings) to 29 s (637 k-points) on 4 vCPUs (AMD EPYC), summing to 1.7 min.", "Our DFT code, r²SCAN relaxation, 2 runs (11 atoms, 4 steps): 10 s (250 k-points) and 15 s (637 k-points) on 16 vCPUs (AMD EPYC).", "Our DFT code, r²SCAN single point with band energies (11 atoms, 270 k-points, bands at 128 k-points): 19 s on 16 vCPUs (AMD EPYC).", "Our DFT code, r²SCAN single point with density of states (11 atoms, 128 k-points, 1,024-point k-mesh for the density of states): 31 s on 4 vCPUs (AMD EPYC).", "Our DFT code, r²SCAN+SOC single point with density of states (11 atoms, 128 k-points, 1,024-point k-mesh for the density of states): 33 s on 16 vCPUs (AMD EPYC).", "Together these used 30 vCPU-minutes."]}}